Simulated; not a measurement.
{"formula": "Eu3In2P4", "space_group": "Pnnm", "property": "a lanthanide's 4f levels, the gap with them, and whether a valence holds", "method": {"name": "r²SCAN+U on the 4f shell, starting from the crystal as relaxed in r²SCAN+rVV10", "program": "our DFT code", "settings": {"U": 5, "valence": 2}, "run_in": "r²SCAN+U, with Eu²⁺ and U = 5 eV", "in_general": "The crystal is recalculated, unmoved, with U on the 4f electrons, their spins usually parallel, without spin–orbit coupling or multiplets. Gaps are mostly too narrow: at U = 5 eV, EuO gets 0.3 eV in its measured cell, against 0.9 measured (Steeneken, arXiv:1203.6771), and less if relaxed without U. Trivalent ions' 4f levels lie too low against anions' states (empty ones by 1.5–2.5 eV in four oxides), widening Ce³⁺'s gaps. Our DFT code or VASP gives the states and their weights on the 4f shell, and our own scripts steer the shell to its valence and read the levels from those weights.", "caveats": ["The U of 5 eV was chosen here among published values, partly by the measured gaps of the lanthanides' sesquioxides, which may have included this crystal.", "With a divalent lanthanide this gap also depends on the program, since VASP's gaps at the same U were 0.3 to 0.7 eV narrower in tests."]}, "notes": ["4f levels: our DFT code calculated the crystal again in r²SCAN+U, with U − J = 5 eV on Eu's 4f electrons, which are in the valence, without spin–orbit coupling and without moving an atom. It started Eu as Eu²⁺, 4f⁷, with all 4f spins parallel."], "values": {"band_gap_with_the_4f_electrons_by_r²SCAN+U_in_eV": 0.18, "position_of_the_highest_filled_4f_level_by_r²SCAN+U_in_eV": -1.2, "position_of_the_lowest_empty_4f_level_by_r²SCAN+U_in_eV": 8.9, "whether_the_4f_shell_keeps_its_valence_in_r²SCAN+U": true}, "structure": {"cell": {"a": 6.549, "b": 15.943, "c": 4.272}, "sites": [["Eu", "2a", 0, 0, 0], ["Eu", "4g", 0.2903, 0.1974, 0], ["In", "4g", 0.1425, 0.4114, 0], ["P", "4g", 0.2301, 0.8298, 0], ["P", "4g", 0.2472, 0.5692, 0]], "relaxed_in": "r²SCAN+rVV10", "starting_structure": "a measured one from the Crystallography Open Database"}, "notes_on_the_results": {"notes": ["The shell keeps that count.", "The highest filled 4f level is centred 1.2 eV below the top of the filled states that are less than half 4f, and the lowest empty one 8.9 eV above that top.", "Band gap with the 4f electrons: 0.18 eV, from states that are 27% 4f to states that are 1% 4f.", "The spin moment on Eu is 6.88 μB, and the net spin moment 21.00 μB per formula unit."]}, "run_times": {"this_calculation": ["Our DFT code, r²SCAN+U ground state and band edges (18 atoms, 32 k-points, spin-polarised): 2.6 min on 16 vCPUs (Intel Xeon)."]}}